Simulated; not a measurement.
{"formula": "Mg2P2O7", "space_group": "P2_1/c", "property": "dielectric response", "method": {"name": "r²SCAN perturbation theory, at 0 K", "program": "dft", "known_error": "In our tests against measurements, in r²SCAN, electronic permittivities of main-group and closed-shell compounds were typically 4% too high (65 crystals), and static ones under 20 were 4% off (85, mostly measured at room temperature)."}, "notes": ["The indices and the reflectance, at normal incidence, hold well below the gap and above the vibrations, and the polarisability is by Clausius and Mossotti's relation. A single permittivity is a mean over directions, and the single index and the reflectance follow from the mean electronic permittivity. The principal indices are listed lowest first, and the birefringence is their spread.", "Tensors have x along a and y in the plane of a and b, and a Born tensor is that of the atom at its site's listed position, with a row for each direction of the field. An element's sites are numbered in the structure's order.", "The listed frequencies are harmonic, at Γ and transverse, with each degenerate set given once. Stability away from Γ wasn't calculated.", "The remaining notes are on the crystal's structure and ground state.", "The gap in r²SCAN is typically 20 to 30% too narrow, by our tests."], "values": {"static_permittivity": 6.54, "electronic_permittivity": 2.59, "ionic_permittivity": 3.94, "refractive_index": 1.61, "principal_refractive_indices": [1.604, 1.604, 1.622], "birefringence": 0.018, "reflectance_below_the_gap": 0.055, "electronic_polarisability_Å3_per_formula_unit": 9.91, "static_permittivity_tensor": [[6.09, 0, 0.52], [0, 5.67, 0], [0.52, 0, 7.85]], "electronic_permittivity_tensor": [[2.6, 0, 0.03], [0, 2.57, 0], [0.03, 0, 2.6]], "born_charges_e": [{"site": "Mg1", "mean": 2.18, "tensor": [[2.24, -0.01, -0.16], [-0.04, 2.32, -0.1], [-0.18, -0.04, 2.0]]}, {"site": "Mg2", "mean": 2.25, "tensor": [[2.23, 0.02, 0], [0, 2.27, -0.02], [-0.01, 0.05, 2.26]]}, {"site": "P1", "mean": 3.59, "tensor": [[3.64, -0.17, 0.17], [0.08, 3.4, -0.03], [0.28, -0.25, 3.72]]}, {"site": "P2", "mean": 3.57, "tensor": [[3.69, 0.08, 0.29], [-0.15, 3.35, -0.15], [0.23, 0.11, 3.65]]}, {"site": "O1", "mean": -1.65, "tensor": [[-1.31, -0.16, -0.01], [-0.15, -1.82, 0.49], [0.03, 0.51, -1.81]]}, {"site": "O2", "mean": -1.64, "tensor": [[-1.37, 0.31, 0.03], [0.33, -2.04, -0.42], [0.05, -0.49, -1.5]]}, {"site": "O3", "mean": -1.65, "tensor": [[-2.15, -0.1, 0.5], [-0.05, -1.32, -0.04], [0.41, -0.05, -1.48]]}, {"site": "O4", "mean": -1.81, "tensor": [[-1.82, 0, -1.18], [0.01, -1.06, -0.05], [-1.16, -0.08, -2.55]]}, {"site": "O5", "mean": -1.66, "tensor": [[-2.39, 0.02, 0.33], [0.03, -1.3, -0.09], [0.16, -0.06, -1.3]]}, {"site": "O6", "mean": -1.55, "tensor": [[-1.43, -0.4, 0.08], [-0.48, -2.01, 0.18], [0.16, 0.32, -1.2]]}, {"site": "O7", "mean": -1.64, "tensor": [[-1.34, -0.18, -0.02], [-0.16, -1.79, 0.54], [0.03, 0.59, -1.79]]}], "infrared_active_frequencies_cm-1": [109, 119, 150, 169, 176, 190, 192, 206, 213, 214, 223, 239, 245, 249, 251, 264, 276, 280, 283, 308, 324, 336, 348, 352, 370, 374, 386, 401, 405, 413, 419, 426, 434, 447, 466, 494, 503, 536, 543, 546, 555, 557, 577, 581, 597, 607, 616, 730, 753, 948, 965, 1037, 1041, 1065, 1071, 1082, 1084, 1095, 1113, 1129, 1169, 1181, 1211], "permittivity_that_each_adds": [0.01, 0.21, 0.0, 0.02, 0.0, 0.02, 0.03, 0.13, 0.1, 0.03, 0.0, 0.13, 0.0, 0.07, 0.04, 0.04, 0.0, 0.01, 0.7, 0.02, 0.2, 0.02, 0.42, 0.05, 0.02, 0.01, 0.07, 0.18, 0.02, 0.0, 0.05, 0.16, 0.04, 0.01, 0.01, 0.01, 0.01, 0.0, 0.32, 0.01, 0.12, 0.0, 0.0, 0.02, 0.02, 0.0, 0.01, 0.02, 0.0, 0.16, 0.0, 0.02, 0.01, 0.02, 0.07, 0.16, 0.01, 0.02, 0.0, 0.02, 0.0, 0.06, 0.02], "other_optical_frequencies_cm-1": [75, 123, 123, 128, 154, 170, 176, 183, 197, 204, 210, 221, 223, 229, 239, 243, 254, 268, 271, 275, 279, 297, 312, 332, 337, 345, 356, 371, 371, 388, 390, 398, 400, 423, 434, 440, 442, 462, 488, 503, 532, 533, 547, 571, 574, 586, 591, 606, 611, 630, 734, 738, 958, 969, 1048, 1052, 1074, 1075, 1083, 1101, 1101, 1113, 1133, 1182, 1188, 1243], "highest_polar_longitudinal_frequency_cm-1": 1256}, "measured": ["Measured: refractive index 1.604 (monoclinic, at 589 nm, anisotropic crystal).", "Measured: refractive index 1.602.", "Measured: static permittivity 6.1 (α, ceramic, at microwave frequency)."], "structure": {"cell": {"a": 6.954, "b": 8.29, "c": 9.07, "beta": 113.76}, "sites": [["Mg", "4e", 0.1967, 0.06, 0.3235], ["Mg", "4e", 0.2677, 0.0703, 0.8904], ["P", "4e", 0.0304, 0.7258, 0.9665], ["P", "4e", 0.4422, 0.732, 0.2589], ["O", "4e", 0.019, 0.0902, 0.6563], ["O", "4e", 0.0526, 0.6114, 0.3959], ["O", "4e", 0.124, 0.236, 0.4529], ["O", "4e", 0.2501, 0.6702, 0.0992], ["O", "4e", 0.3782, 0.2412, 0.2965], ["O", "4e", 0.3848, 0.6103, 0.811], ["O", "4e", 0.4774, 0.5974, 0.3816]], "relaxed_in": "r²SCAN", "starting_structure": "a calculated one from the Materials Project"}, "ground_state": {"method": "r²SCAN", "program": "dft", "energy_above_hull_meV_per_atom": 0, "magnetic_order": "none"}, "notes_on_the_results": {"notes": ["Of the 3.94 that the ions add to the mean permittivity, 0.70 comes from the vibration at 283 cm⁻¹ (kinetic energy 63% Mg and 29% O), 0.42 from that at 348 cm⁻¹ (48% Mg and 43% O) and 0.32 from that at 543 cm⁻¹ (57% O and 35% P). The lowest vibration that adds 0.1 or more is at 119 cm⁻¹ (77% O and 17% P), and adds 0.21. The polar vibrations' mean frequency, weighted by what each adds and taken over inverse squares, is 285 cm⁻¹.", "The lowest optical vibration's kinetic energy is 68% O, 21% P and 11% Mg, and the highest one's 58% O and 42% P.", "The structure's symmetry forbids piezoelectricity."]}, "run_times": {"this_property": ["r²SCAN DFPT Γ-point phonons, permittivity and Born charges with their ground state (44 atoms, 24 k-points, further k-points of its own for the field's response): 3.8 min on 16 vCPUs (Intel Xeon)."]}}